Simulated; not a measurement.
{"formula": "NiSO4", "space_group": "Cmcm", "property": "shifts of the vibrations at Γ with pressure", "method": {"name": "harmonic modes at Γ, from force constants by displacements in r²SCAN+U, in cells with 2% less and more volume, with the shape and atoms relaxed, in the same magnetic order", "program": "The DFT code, with our own scripts for the modes and their slopes", "known_error": "We haven't tested a magnet's slopes against measurement, but in 14 insulators without moments, half of 62 measured slopes, all under 10 cm⁻¹ per GPa, were met within 0.4."}, "notes": ["A Grüneisen parameter is −d ln ν/d ln V, and a slope is that times the frequency over the bulk modulus, both at zero pressure and 0 K.", "In our tests, two codes' Grüneisen parameters differed by up to 0.15 for lines above 170 cm⁻¹, and mostly by up to 0.4 for those from 90 to 150, and none under 90 was compared. For a line near 90 cm⁻¹ that pressure softens fast, they were −5.9 and −4.4.", "Polar modes are taken at their transverse frequencies.", "The remaining notes are on the crystal's structure and ground state.", "In our tests on oxides of divalent Mn or Ni, the gap in r²SCAN with a U was mostly too narrow, by up to 1.8 eV.", "r²SCAN+U can choose the wrong magnetic order, or give one to a crystal that really has none."], "structure": {"cell": {"a": 5.17, "b": 7.864, "c": 6.323}, "sites": [["Ni", "4a", 0, 0, 0], ["S", "4c", 0, 0.3516, 0.25], ["O", "8f", 0, 0.2516, 0.0564], ["O", "8g", 0.2352, 0.4649, 0.25]], "relaxed_in": "r²SCAN+U (U = 2.4 eV on Ni)", "starting_structure": "a measured one from the Crystallography Open Database"}, "values": {"highest_mode_slope_cm-1_per_GPa": 4.1, "highest_mode_gruneisen_parameter": 0.29, "least_gruneisen_parameter_of_modes_from_50_cm-1": 0.12, "modes": [{"frequency_cm-1": 162, "symmetry": "Au", "allowed_in": "neither Raman nor infrared", "gruneisen_parameter": 2.2, "slope_cm-1_per_GPa": 4.1, "kinetic_energy_and_motion": "Ni 97%"}, {"frequency_cm-1": 165, "symmetry": "B1u", "allowed_in": "infrared", "gruneisen_parameter": 0.7, "slope_cm-1_per_GPa": 1.4, "kinetic_energy_and_motion": "Ni 63%, O 36%"}, {"frequency_cm-1": 167, "symmetry": "B3g", "allowed_in": "Raman", "gruneisen_parameter": 1.1, "slope_cm-1_per_GPa": 2.0, "kinetic_energy_and_motion": "O 71%, S 29%; shifts SO₄ groups"}, {"frequency_cm-1": 169, "symmetry": "B3u", "allowed_in": "infrared", "gruneisen_parameter": 0.6, "slope_cm-1_per_GPa": 1.2, "kinetic_energy_and_motion": "O 83%, Ni 15%; turns SO₄ groups"}, {"frequency_cm-1": 184, "symmetry": "B1g", "allowed_in": "Raman", "gruneisen_parameter": 1.71, "slope_cm-1_per_GPa": 3.6, "kinetic_energy_and_motion": "O 95%; turns SO₄ groups"}, {"frequency_cm-1": 215, "symmetry": "B1u", "allowed_in": "infrared", "gruneisen_parameter": 2.34, "slope_cm-1_per_GPa": 5.7, "kinetic_energy_and_motion": "Ni 65%, O 21%"}, {"frequency_cm-1": 216, "symmetry": "Ag", "allowed_in": "Raman", "gruneisen_parameter": 1.24, "slope_cm-1_per_GPa": 3.0, "kinetic_energy_and_motion": "O 69%, S 31%; shifts SO₄ groups"}, {"frequency_cm-1": 228, "symmetry": "Au", "allowed_in": "neither Raman nor infrared", "gruneisen_parameter": 1.34, "slope_cm-1_per_GPa": 3.5, "kinetic_energy_and_motion": "O 97%; turns SO₄ groups"}, {"frequency_cm-1": 248, "symmetry": "B3u", "allowed_in": "infrared", "gruneisen_parameter": 2.53, "slope_cm-1_per_GPa": 7.1, "kinetic_energy_and_motion": "O 52%, Ni 44%; stretches Ni–O"}, {"frequency_cm-1": 248, "symmetry": "B1g", "allowed_in": "Raman", "gruneisen_parameter": 1.29, "slope_cm-1_per_GPa": 3.6, "kinetic_energy_and_motion": "O 73%, S 27%; shifts SO₄ groups"}, {"frequency_cm-1": 254, "symmetry": "B2u", "allowed_in": "infrared", "gruneisen_parameter": 1.57, "slope_cm-1_per_GPa": 4.6, "kinetic_energy_and_motion": "Ni 92%"}, {"frequency_cm-1": 302, "symmetry": "B2g", "allowed_in": "Raman", "gruneisen_parameter": 1.71, "slope_cm-1_per_GPa": 5.9, "kinetic_energy_and_motion": "O 100%; turns SO₄ groups"}, {"frequency_cm-1": 317, "symmetry": "B2u", "allowed_in": "infrared", "gruneisen_parameter": 0.57, "slope_cm-1_per_GPa": 2.1, "kinetic_energy_and_motion": "Ni 66%, O 26%"}, {"frequency_cm-1": 351, "symmetry": "B3g", "allowed_in": "Raman", "gruneisen_parameter": 1.37, "slope_cm-1_per_GPa": 5.5, "kinetic_energy_and_motion": "O 89%; turns SO₄ groups"}, {"frequency_cm-1": 359, "symmetry": "B1u", "allowed_in": "infrared", "gruneisen_parameter": 1.56, "slope_cm-1_per_GPa": 6.4, "kinetic_energy_and_motion": "O 67%, Ni 32%; turns SO₄ groups"}, {"frequency_cm-1": 451, "symmetry": "Ag", "allowed_in": "Raman", "gruneisen_parameter": 0.15, "slope_cm-1_per_GPa": 0.8, "kinetic_energy_and_motion": "O 99%; bends SO₄ groups"}, {"frequency_cm-1": 481, "symmetry": "B2u", "allowed_in": "infrared", "gruneisen_parameter": 0.55, "slope_cm-1_per_GPa": 3.0, "kinetic_energy_and_motion": "O 94%; bends SO₄ groups"}, {"frequency_cm-1": 488, "symmetry": "Au", "allowed_in": "neither Raman nor infrared", "gruneisen_parameter": 0.95, "slope_cm-1_per_GPa": 5.3, "kinetic_energy_and_motion": "O 100%; bends SO₄ groups"}, {"frequency_cm-1": 494, "symmetry": "B2g", "allowed_in": "Raman", "gruneisen_parameter": 0.63, "slope_cm-1_per_GPa": 3.5, "kinetic_energy_and_motion": "O 100%; bends SO₄ groups"}, {"frequency_cm-1": 582, "symmetry": "B3u", "allowed_in": "infrared", "gruneisen_parameter": 0.26, "slope_cm-1_per_GPa": 1.7, "kinetic_energy_and_motion": "O 69%, S 29%; bends SO₄ groups"}, {"frequency_cm-1": 590, "symmetry": "B1g", "allowed_in": "Raman", "gruneisen_parameter": 0.25, "slope_cm-1_per_GPa": 1.7, "kinetic_energy_and_motion": "O 75%, S 25%; bends SO₄ groups"}, {"frequency_cm-1": 600, "symmetry": "B2u", "allowed_in": "infrared", "gruneisen_parameter": 0.12, "slope_cm-1_per_GPa": 0.8, "kinetic_energy_and_motion": "O 74%, S 26%; bends SO₄ groups"}, {"frequency_cm-1": 603, "symmetry": "Ag", "allowed_in": "Raman", "gruneisen_parameter": 0.15, "slope_cm-1_per_GPa": 1.0, "kinetic_energy_and_motion": "O 76%, S 24%; bends SO₄ groups"}, {"frequency_cm-1": 671, "symmetry": "B1u", "allowed_in": "infrared", "gruneisen_parameter": 0.26, "slope_cm-1_per_GPa": 2.0, "kinetic_energy_and_motion": "O 75%, S 23%; bends SO₄ groups"}, {"frequency_cm-1": 686, "symmetry": "B3g", "allowed_in": "Raman", "gruneisen_parameter": 0.35, "slope_cm-1_per_GPa": 2.7, "kinetic_energy_and_motion": "O 84%, S 16%; bends SO₄ groups"}, {"frequency_cm-1": 963, "symmetry": "B1g", "allowed_in": "Raman", "gruneisen_parameter": 0.43, "slope_cm-1_per_GPa": 4.7, "kinetic_energy_and_motion": "O 57%, S 43%; stretches S–O antisymmetrically"}, {"frequency_cm-1": 967, "symmetry": "B2u", "allowed_in": "infrared", "gruneisen_parameter": 0.41, "slope_cm-1_per_GPa": 4.5, "kinetic_energy_and_motion": "O 89%; stretches S–O"}, {"frequency_cm-1": 975, "symmetry": "Ag", "allowed_in": "Raman", "gruneisen_parameter": 0.42, "slope_cm-1_per_GPa": 4.7, "kinetic_energy_and_motion": "O 89%; stretches S–O"}, {"frequency_cm-1": 975, "symmetry": "B3u", "allowed_in": "infrared", "gruneisen_parameter": 0.41, "slope_cm-1_per_GPa": 4.6, "kinetic_energy_and_motion": "O 55%, S 45%; stretches S–O antisymmetrically"}, {"frequency_cm-1": 1126, "symmetry": "Ag", "allowed_in": "Raman", "gruneisen_parameter": 0.21, "slope_cm-1_per_GPa": 2.7, "kinetic_energy_and_motion": "O 67%, S 33%; stretches S–O antisymmetrically"}, {"frequency_cm-1": 1129, "symmetry": "B2u", "allowed_in": "infrared", "gruneisen_parameter": 0.21, "slope_cm-1_per_GPa": 2.7, "kinetic_energy_and_motion": "O 68%, S 32%; stretches S–O antisymmetrically"}, {"frequency_cm-1": 1193, "symmetry": "B1u", "allowed_in": "infrared", "gruneisen_parameter": 0.3, "slope_cm-1_per_GPa": 4.1, "kinetic_energy_and_motion": "O 59%, S 41%; stretches S–O antisymmetrically"}, {"frequency_cm-1": 1263, "symmetry": "B3g", "allowed_in": "Raman", "gruneisen_parameter": 0.29, "slope_cm-1_per_GPa": 4.1, "kinetic_energy_and_motion": "O 56%, S 44%; stretches S–O antisymmetrically"}], "bulk_modulus_GPa": 88, "percent_change_of_axes_for_1_percent_of_volume": {"a": 0.09, "b": 0.38, "c": 0.53}}, "ground_state": {"method": "r²SCAN+U", "program": "dft", "energy_above_hull_meV_per_atom": 0, "magnetic_order": "antiferromagnetic"}, "notes_on_the_results": {"notes": ["A separate calculation of its harmonic spectrum, by frozen waves, found no imaginary mode at its own wavevectors."]}, "run_times": {"this_property": ["r²SCAN+U relaxation in a fixed cell, 6 runs (24 atoms, 144 k-points, spin-polarised): from 17 s (1 step) to 32 s (5 steps) on 16 vCPUs (AMD EPYC), summing to 2.4 min.", "r²SCAN+U finite-difference Γ-point phonons with their ground state, 3 runs (24 atoms, 36 k-points, spin-polarised): 2.1 to 4.0 min each on 16 vCPUs, summing to 8.8 min.", "Together these used 3.0 vCPU-hours."]}}